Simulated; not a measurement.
{"formula": "Co4Ni4Pt", "space_group": "I4/mmm", "property": "magnetic ground state among collinear orders", "method": {"name": "r²SCAN", "program": "dft", "known_error": "On metals of V to Ni other than oxides and halides in our tests, it told rightly whether a magnet has a net moment or is an antiferromagnet in 82 of 96, made strong magnets' net moments 14% too large on average, and gave moments to 13 of 22 that have no magnetic order. Its competing phases and elements may have used any of our builds. Put on one zero, their energies agreed within 0.13 meV per atom in nine of ten, but about one magnetic run in fifty ended in another state."}, "notes": ["The moments are spins alone, and a site's is that within a sphere whose radius is about 0.4 of its atom's shortest bond.", "The values with spin–orbit coupling rest on a further run, with no atom moved and the spins started along c. All the others leave it out.", "Moments that are too large can reverse the polarisation's sign, as they do in iron.", "r²SCAN puts the magnetic metals Cr, Fe and Co too low in energy beside many of their compounds, so one that has been made can seem unstable, most of all where that element is among its competing phases.", "In our tests r²SCAN made most magnetic metals' net moments too large, a few by over half. A weak moment can be several times too large, and even a large one may not be real."], "caution": "Some of these results are doubtful; see the notes after them.", "values": {"magnetic_order": "ferromagnetic", "kind_of_order_is_decided_in_this_method": true, "net_moment_μB_per_formula_unit": 10.69, "magnetisation_T": 1.24, "site_moments_μB": {"Co": 2.02, "Ni": 0.76, "Pt": 0.35}, "spin_polarisation_at_fermi_level_percent": -66, "with_spin_orbit": {"sizes_of_spin_moments_μB": {"Co": 2.02, "Ni": 0.77, "Pt": 0.35}, "net_spin_moment_μB_per_formula_unit": 10.72}, "without_it_on_the_same_k_points": {"sizes_of_spin_moments_μB": {"Co": 2.02, "Ni": 0.77, "Pt": 0.36}, "net_spin_moment_μB_per_formula_unit": 10.72}, "list_of_orders": [{"order": "parallel spins", "energy_meV_per_magnetic_atom": 0}, {"order": "spins opposed in none of the Co–Co pairs at 2.38 Å and all at 3.63 Å (no moment on Ni)", "energy_meV_per_magnetic_atom": 83}, {"order": "spins opposed in none of the Co–Co pairs at 2.38 Å, half of the Ni–Ni pairs at 2.43 Å, half of the Co–Ni pairs at 2.55 Å and none of the Co–Co pairs at 3.63 Å (0.4 μB on Ni)", "energy_meV_per_magnetic_atom": 158}, {"order": "spins opposed in all of the Co–Co pairs at 2.38 Å, none of the Ni–Ni pairs at 2.43 Å, none of the Co–Ni pairs at 2.55 Å and half of the Co–Co pairs at 3.63 Å (0.9 μB on only half of the Ni)", "energy_meV_per_magnetic_atom": 171}]}, "structure": {"cell": {"a": 7.514, "c": 3.57}, "sites": [["Co", "8i", 0.3419, 0, 0], ["Ni", "8h", 0.3278, 0.3278, 0], ["Pt", "2a", 0, 0, 0]], "relaxed_in": "r²SCAN", "starting_structure": "a calculated one from the Alexandria database"}, "ground_state": {"method": "r²SCAN", "program": "dft", "energy_above_hull_meV_per_atom": 19}, "notes_on_the_results": {"notes": ["By their coarse meshes of k-points, the list's energies can be several meV off.", "The polarisation is averaged over about 0.1 eV, and is negative since it favours the minority spin.", "This is the lowest state found from 12 collinear starts. The list's distances and energies, per Co or Ni atom, are from rougher runs with fewer k-points, on the structure relaxed from parallel spins. With the two compared states relaxed and with the full k-points, the best other state lies 80 meV per Co or Ni atom higher. The list leaves out further states, from +186 up."]}}